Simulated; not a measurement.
{"formula": "Cs2RbMgBr5", "space_group": "Immm", "property": "relaxed structure and formation energy", "method": {"name": "r²SCAN+rVV10", "program": "dft"}, "notes": ["A learned potential took the relaxation's first steps, and DFT finished it. No distortion of lower symmetry was looked for, except any that an order of spins or orbitals brings, so the crystal may be unstable against one.", "The hull is built from a list of measured and predicted phases of these elements, in the same method. Most of those were relaxed by a learned potential and then loosely by DFT, which in a few left the potential's cell as it was.", "A label such as Br1 counts that element's sites, in the structure's order.", "The formation energy is relative to bcc Cs, bcc Rb, hcp Mg and solid Br₂.", "Our list of phases has no other structure of this formula, so none was compared.", "The gap of a halide in r²SCAN+rVV10 is typically 25 to 35% too narrow, by our tests."], "values": {"formation_energy_eV_per_atom": -1.908, "energy_above_hull_meV_per_atom": 51, "cohesive_energy_eV_per_atom": 3.2, "band_gap_eV": 4.25, "gap_is_direct": true, "least_direct_gap_eV": 4.25, "density_g_per_cm3": 3.79, "volume_Å3_per_atom": 37.76, "magnetic_order": "none", "dimensions_of_bonding": 3, "is_polar": false, "nearest_neighbours_Å": {"Mg–Br": 2.61, "Cs–Br": 3.51, "Rb–Br": 3.77}, "neighbours": {"Cs": "7 Br (1 at 3.51, 2 at 3.56 and 4 at 3.62 Å)", "Rb": "10 Br (8 at 3.77 and 2 at 3.88 Å)", "Mg": "6 Br (2 at 2.61 and 4 at 2.70 Å) [MgBr₆ octahedron]", "Br1": "2 Mg at 2.61 Å (180° apart), 2 Cs at 3.51 Å and 2 Rb at 3.88 Å", "Br2": "1 Mg at 2.70 Å, 3 Cs (1 at 3.56 and 2 at 3.62 Å) and 2 Rb at 3.77 Å"}, "lowest_mixture_of_other_formulas": [{"formula": "CsMgBr3", "space_group": "P6_3/mmc", "share_of_atoms": 0.556, "formation_energy_eV_per_atom": -1.908, "structure_is_from": "the Materials Project"}, {"formula": "CsBr", "space_group": "Pm-3m", "share_of_atoms": 0.222, "formation_energy_eV_per_atom": -2.06, "structure_is_from": "the Materials Project"}, {"formula": "RbBr", "space_group": "Pm-3m", "share_of_atoms": 0.222, "formation_energy_eV_per_atom": -1.985, "structure_is_from": "the Materials Project"}], "energy_above_that_mixture_meV_per_atom": 51}, "structure": {"cell": {"a": 5.221, "b": 7.768, "c": 16.758}, "sites": [["Cs", "4i", 0, 0, 0.2908], ["Rb", "2b", 0, 0.5, 0.5], ["Mg", "2d", 0.5, 0, 0.5], ["Br", "2c", 0.5, 0.5, 0], ["Br", "8l", 0, 0.2516, 0.1131]], "relaxed_in": "r²SCAN+rVV10", "before_relaxation": {"source": "a calculated one from the Alexandria database", "space_group": "Immm", "cell": {"a": 5.378, "b": 7.964, "c": 16.997}, "sites": [["Cs", "4i", 0, 0, 0.2919], ["Rb", "2b", 0, 0.5, 0.5], ["Mg", "2d", 0.5, 0, 0.5], ["Br", "2c", 0.5, 0.5, 0], ["Br", "8l", 0, 0.2561, 0.1134]]}}, "notes_on_the_results": {"notes": ["Through its 6 Br, Mg shares corners with 2 Mg (Mg–Br–Mg 180°). That count leaves out Cs and Rb.", "The RbBr in the mixture lies 3 meV per atom below its usual form, which is in space group Fm-3m (COD 9009737).", "No moments survive from a start with parallel spins.", "The band gap is direct, at Γ."], "on_the_method": {"known_error": "On compounds with a large volume per atom in our tests, it missed measured formation enthalpies by 0.06 eV per atom and volumes by 1.7% on average. Its competing phases and elements may have used any of our builds. Put on one zero, their energies agreed within 0.13 meV per atom in nine of ten, but about one magnetic run in fifty ended in another state."}}, "run_times": {"relaxation_and_ground_state": ["The learned potential PET-MAD, first guess at the structure, which DFT may not use (9 atoms): 13 s on 4 vCPUs (Intel Xeon).", "r²SCAN+rVV10 single point (9 atoms, 24 k-points, spin-polarised): 13 s on 4 vCPUs (Intel Xeon).", "r²SCAN+rVV10 relaxation (9 atoms, 24 k-points, 5 steps): 10 s on 4 vCPUs (Intel Xeon).", "r²SCAN+rVV10 relaxation (9 atoms, 135 k-points, 2 steps): 5 s on 16 vCPUs (Intel Xeon).", "r²SCAN+rVV10 single point with band energies, 2 runs (9 atoms, 24 k-points): 9 s (bands at 4 k-points) and 15 s (bands at 47 k-points) on 4 vCPUs (Intel Xeon).", "Together these used 5.3 vCPU-minutes."]}}